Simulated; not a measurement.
{"formula": "Ba3Bi2O8", "space_group": "R-3m", "property": "orbital make-up of the electronic states", "method": {"name": "r²SCAN, with Löwdin's projections of the states", "program": "our DFT code", "known_error": "In our tests on 61 crystals, our DFT code and VASP agreed within 0.05 eV on a centre and 1 point on a share nine times in ten, but another choice of orbitals often changes a share by 10 to 60% of itself, and typically moves a centre by 0.1 eV, or by 0.3 for an early metal's d and 0.7 for a metal's p."}, "notes": ["Our DFT code projects the states on free atoms' orbitals, made orthogonal by Löwdin's method, and our own script averages over energy, so counts and shares are approximate.", "A shell's centre is the mean energy of the middle 80% of its filled states, over all its element's atoms, and its marks are the means around their 10% and 90% points. Its count includes its share of the bonds, so a formally empty shell has one too.", "What a shell has below the lowest energy that is counted, as in the 2s bands of N, O and F, is left out, so its count can be short.", "Energies are from the valence-band top, and states are counted down to −12 eV, or −17 for Ba 5p and Bi 6s. A shell may have gaps between its marks, so its centre is a mean and needn't be a level. Weight in a distant band can pull a mark far out, and the centre too.", "The shares of the highest filled and the lowest empty state are means over any states that are degenerate with them. Those within 0.3 eV can differ, since a flatter band nearby can outweigh that state.", "The rest of the states lies in shells that aren't named, such as most elements' outer s, or in no orbital, as between the atoms. Most metals' empty p shells aren't projected on, so their neighbours' counts and shares take in part of that weight.", "The empty d shell of Ba is projected on for the shares, and not for the counts.", "The d shell of Ba is wide enough to take in part of the neighbours' states, so its weight in the filled states can be too high.", "These states are calculated without spin–orbit coupling, which would split Ba 5p and Bi 6p.", "The remaining notes are on the crystal's structure and ground state.", "The gap in r²SCAN is typically 20 to 30% too narrow, by our tests."], "structure": {"cell": {"a": 6.215, "c": 21.662}, "sites": [["Ba", "3a", 0, 0, 0], ["Ba", "6c", 0, 0, 0.199], ["Bi", "6c", 0, 0, 0.406], ["O", "6c", 0, 0, 0.3144], ["O", "18h", 0.1579, 0.8421, 0.1024]], "relaxed_in": "r²SCAN", "starting_structure": "a calculated one from the Open Quantum Materials Database"}, "values": {"filled_shells": {"Ba 5p": {"electrons_per_atom": 5.9, "centre_eV": -10.25, "lower_mark_eV": -10.6, "upper_mark_eV": -9.4}, "Bi 6s": {"electrons_per_atom": 0.9, "centre_eV": -7.61, "lower_mark_eV": -8.9, "upper_mark_eV": -7.4}, "Bi 6p": {"electrons_per_atom": 1.2, "centre_eV": -2.81, "lower_mark_eV": -3.5, "upper_mark_eV": -2.2}, "O 2p": {"electrons_per_atom": 5.1, "centre_eV": -1.2, "lower_mark_eV": -3.6, "upper_mark_eV": -0.3}}, "shares_within_0.3_eV_of_the_valence_band_top_percent": {"O 2p": 96, "Ba 5d": 1, "the rest": 3}, "shares_within_0.3_eV_of_the_conduction_band_bottom_percent": {"O 2p": 49, "Bi 6s": 21, "Ba 5d": 3, "the rest": 28}, "shares_of_the_highest_filled_state_percent": {"O 2p": 94, "the rest": 6}, "shares_of_the_lowest_empty_state_percent": {"O 2p": 45, "Bi 6s": 20, "Ba 5d": 3, "the rest": 32}}, "ground_state": {"method": "r²SCAN", "program": "our DFT code", "energy_above_hull_meV_per_atom": 99, "magnetic_order": "none"}, "notes_on_the_results": {"notes": ["The highest energy at which Ba 5p holds most of the states is −9.98 eV, and the next band begins 1.95 eV above that."]}, "run_times": {"this_property": ["Our DFT code, r²SCAN single point with density of states, 2 runs (13 atoms, 5×5×5 k-mesh, 11×11×11 k-mesh for the density of states): 12 to 16 s each on 16 vCPUs (AMD EPYC).", "Of these, the runs added for the analysis of the shells (methods run: r²SCAN) used 4.3 vCPU-minutes.", "Of these, the runs added for the analysis of the band edges (methods run: r²SCAN) used 3.2 vCPU-minutes.", "A calculation may also rest on runs that weren't added for it."]}}